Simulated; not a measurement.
{"formula": "Lu2Au2In", "space_group": "P4/mbm", "property": "Mössbauer parameters", "of": {"nucleus": "197Au"}, "method": {"name": "r²SCAN", "program": "dft", "known_error": "Those of linear gold(I) were 11 to 38% too small, and those of square-planar gold(III) up to 1.9 mm/s off, most of all where the measured one is near zero."}, "notes": ["Spin–orbit coupling is left out, which can move the gradients at and beside Lu, Au and In. In our tests it moved some heavy elements' by next to nothing, and Bi's in Bi₂Se₃ by over half.", "Where the asymmetry is near 1, the signs and Vzz's axis say little.", "The line was fitted to shifts from −1.47 to +2.45 mm/s, so one outside that range may be further off."], "values": {"sites": {"Au": {"isomer_shift_mm_per_s": null, "quadrupole_splitting_mm_per_s": 2.02, "Vzz_1e21_V_per_m2": 16.6, "asymmetry": 0.98}}}, "structure": {"cell": {"a": 7.817, "c": 3.618}, "sites": [["Lu", "4g", 0.167, 0.667, 0], ["Au", "4h", 0.3699, 0.8699, 0.5], ["In", "2b", 0, 0, 0.5]], "relaxed_in": "r²SCAN", "starting_structure": "a calculated one from the Materials Project"}, "ground_state": {"method": "r²SCAN", "program": "dft", "energy_above_hull_meV_per_atom": 0, "magnetic_order": "none"}, "notes_on_the_results": {"notes": ["The parameters are for atoms at rest. Velocities are for the γ ray of 77.3 keV. The splitting has the sign of eQVzz, for the ground level's tabulated quadrupole moment Q of +547 mb (Stone, IAEA, INDC(NDS)-0833, 2021).", "At Au the isomer shift comes out as +6.24 mm/s.", "At Au the asymmetry is so near 1 that the quadrupole splitting and Vzz have no sign.", "By Löwdin's projections in the DFT code, Au's d orbitals hold 9.54 electrons, and dxy + dx²−y² − (dxz + dyz)/2 − dz² is +0.02, with z along the axis of Vzz. These counts move charge from anions to cations, so they compare only between sites with like neighbours, and to about 0.03 electron. A positive imbalance makes Vzz more positive, but uneven p orbitals, which aren't counted, often outweigh it.", "The isomer shift is against a source in Pt, from the density at the nucleus by a straight line that is fitted to the measured shifts of 12 sites. It misses those by nearly a fifth of their range, so the shift isn't given as a value."]}, "run_times": {"this_property": ["r²SCAN single point with electric field gradients (10 atoms, 1,792 k-points): 3.6 min on 4 vCPUs (Intel Xeon).", "r²SCAN single point with electric field gradients on a coarser k-mesh as a check (10 atoms, 882 k-points): 45 s on 4 vCPUs (Intel Xeon).", "r²SCAN single point (10 atoms, 400 k-points): 46 s on 4 vCPUs (AMD EPYC).", "Together these used 21 vCPU-minutes."]}}